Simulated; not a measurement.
{"formula": "TlCuPO4", "space_group": "C2/c", "property": "lattice thermal conductivity", "of": {"temperature_K": 300}, "method": {"name": "the phonons' Boltzmann equation with three-phonon, four-phonon and isotope scattering but none by spins, and wave-like tunnelling between branches, on forces from r²SCAN", "program": "The DFT code, phono3py 4.13 and FourPhonon 1.3, with our own scripts for the force constants", "known_error": "In our test of r²SCAN near 300 K on 44 crystals that are bonded in three dimensions, it lay typically 13% above single crystals' measured values and 50% above polycrystals', and one in ten was off by a factor of 2. None of those was a metal or a magnet, or held hydrogen."}, "notes": ["The crystal is taken as perfectly ordered, and any mixing of its elements on one kind of site, as in a solid solution, would usually lower the conductivity, and greatly if their masses differ widely.", "The conductivity is a mean over directions, for the perfect lattice as it is at 0 K, whether or not that survives to this temperature.", "The force constants were fitted to the forces in 70 randomly displaced supercells, with Born charges found by perturbation theory with PBEsol+U, on the crystal as relaxed in that, with a U of 7 eV on Cu.", "The forces are those of the antiferromagnetic state that was calculated, at 0 K. Heat that the spins carry is left out, and so is their scattering of phonons. That scattering would lower the lattice's part, above all where the spins are disordered. In our test at 300 K, MnF₂, MnO and MnTe, and NiO and Fe₂O₃ with a U, came out at 0.7 to 1.4 times their measured conductivities, but Cr₂O₃ at 3.4 times.", "The strongest bonds set the cubic forces' share, which says little of a loosely held atom.", "The carriers' medians are weighted by the heat that each mode carries, and that of the free path needn't be the product of the other two. These medians follow whichever modes still carry the heat, so more scattering can raise them.", "The carriers' speed along a direction is only its part that way, and the figures that name no direction are of the mean.", "Branches are counted from the lowest at each wavevector.", "The phonons' mesh has 210 wavevectors, and a listed mode's share of the heat is that of all its equivalent wavevectors together. The modes nearest Γ also stand for the longer waves that the mesh misses, so their shares, and those of the lowest frequencies, depend on the mesh. The four-phonon rates are sampled at random, so the lifetime and share of a mode that is scattered mostly that way can be far off.", "Tunnelling between branches is in the conductivity, and is left out of the shares of the heat and of the medians.", "The heat capacity and the diffusivity too are the vibrations' alone.", "Wavevectors q are in the reciprocal axes of the conventional cell.", "The vibrations are calculated without spin–orbit coupling, which can shift them with such heavy atoms.", "The remaining notes are on the crystal's structure and ground state.", "r²SCAN can choose the wrong magnetic order, or give one to a crystal that really has none."], "caution": "Some of these results are doubtful; see the notes after them.", "values": {"conductivity_W_per_m_K": 1.1, "conductivity_by_axis_W_per_m_K": {"a": 1.1, "b": 1.5, "c": 0.68}, "principal_conductivities_W_per_m_K": [0.67, 1.1, 1.5], "isotopically_pure_conductivity_W_per_m_K": 1.1, "conductivity_in_100_nm_grains_W_per_m_K": 0.98, "conductivity_by_axis_within_one_100_nm_grain_W_per_m_K": {"a": 0.93, "b": 1.4, "c": 0.6}, "frequency_below_which_heat_is_carried_in_100_nm_grains_cm-1": {"50%": 81, "90%": 325}, "percent_of_heat_by_the_lowest_three_branches_in_100_nm_grains": 31, "lattice_thermal_diffusivity_mm2_per_s": 0.55, "isochoric_heat_capacity_MJ_per_m3_K": 1.98, "heat_carriers": {"median_free_path_nm": 2.9, "median_speed_km_per_s": 1.5, "median_lifetime_ps": 3.2, "percent_of_heat_capacity_that_carries_half_the_heat": 4.0}, "heat_carriers_along_the_best_direction": {"median_speed_km_per_s": 1.3, "median_lifetime_ps": 1.1, "percent_of_heat_capacity_that_carries_half_the_heat": 4.4}, "heat_carriers_along_the_worst_direction": {"median_speed_km_per_s": 1.1, "median_lifetime_ps": 7.7, "percent_of_heat_capacity_that_carries_half_the_heat": 0.44}, "frequency_below_which_heat_is_carried_cm-1": {"50%": 51, "90%": 316}, "percent_of_heat_by_frequency_cm-1": {"0 to 50": 50, "50 to 100": 10, "100 to 150": 9, "150 to 200": 11, "200 to 250": 4, "250 to 300": 6, "300 to 350": 5, "350 to 400": 1, "400 to 450": 1, "over 450": 5}, "percent_of_heat_by_branch": {"1": 18, "2": 11, "3": 9, "4": 4, "5": 2, "6": 2, "7 to 84": 55}, "modes_that_carry_the_most_heat": [{"branch": 1, "at": "q = (1/7, 0, 0)", "equivalent_wavevectors": 2, "frequency_cm-1": 12, "speed_km_per_s": 2.1, "lifetime_ps": 61, "percent_of_heat": 5.1}, {"branch": 3, "at": "q = (1/7, 0, 0)", "equivalent_wavevectors": 2, "frequency_cm-1": 21, "speed_km_per_s": 2.9, "lifetime_ps": 19, "percent_of_heat": 3.2}, {"branch": 2, "at": "q = (0, 1/5, 0)", "equivalent_wavevectors": 2, "frequency_cm-1": 20, "speed_km_per_s": 1.8, "lifetime_ps": 23, "percent_of_heat": 2.1}, {"branch": 1, "at": "q = (1/7, 0, −1/3)", "equivalent_wavevectors": 2, "frequency_cm-1": 15, "speed_km_per_s": 2.3, "lifetime_ps": 21, "percent_of_heat": 2.0}, {"branch": 2, "at": "q = (1/7, 0, 0)", "equivalent_wavevectors": 2, "frequency_cm-1": 14, "speed_km_per_s": 1.8, "lifetime_ps": 34, "percent_of_heat": 1.9}, {"branch": 1, "at": "q = (0, 1/5, 1/3)", "equivalent_wavevectors": 4, "frequency_cm-1": 16, "speed_km_per_s": 2.0, "lifetime_ps": 11, "percent_of_heat": 1.8}, {"branch": 3, "at": "q = (0, 0, 1/3)", "equivalent_wavevectors": 2, "frequency_cm-1": 12, "speed_km_per_s": 1.7, "lifetime_ps": 26, "percent_of_heat": 1.3}, {"branch": 2, "at": "q = (1/7, 1/5, 0)", "equivalent_wavevectors": 4, "frequency_cm-1": 22, "speed_km_per_s": 1.7, "lifetime_ps": 10, "percent_of_heat": 1.2}], "heat_capacity_weighted_anharmonic_linewidth_percent_of_frequency": 3.3, "cubic_forces_at_classical_thermal_displacements_percent_of_harmonic": 15, "four_phonon_percent_of_heat_carrying_phonons_scattering": 21, "tunnelling_percent_of_conductivity": 24}, "structure": {"cell": {"a": 6.737, "b": 6.938, "c": 17.953, "beta": 93.55}, "sites": [["Tl", "8f", 0.0076, 0.2056, 0.4378], ["Cu", "8f", 0.2484, 0.0755, 0.7494], ["P", "8f", 0.0299, 0.3259, 0.8538], ["O", "8f", 0.0937, 0.1409, 0.6602], ["O", "8f", 0.0944, 0.4888, 0.1616], ["O", "8f", 0.1252, 0.3314, 0.9322], ["O", "8f", 0.1965, 0.3252, 0.7948]], "relaxed_in": "r²SCAN", "starting_structure": "a calculated one from the Materials Project"}, "ground_state": {"method": "r²SCAN", "program": "dft", "energy_above_hull_meV_per_atom": 0, "magnetic_order": "antiferromagnetic"}, "notes_on_the_results": {"notes": ["The direction of the lowest principal value lies 9° from c.", "The conductivity would be 25% higher without four-phonon scattering, and 1% lower in the relaxation-time approximation.", "Our own correction for the longest sound waves, which phono3py's mesh samples poorly, gives 8% of the conductivity.", "The grains' walls are taken to scatter every phonon. The conductivity in grains includes 0.26 W/(m K) of tunnelling, which was calculated again with the walls' scattering added to the modes' widths. The values by axis within one grain include tunnelling.", "Tunnelling isn't calculated again for the mean values without four-phonon scattering and with one isotope of each element, but is held at 0.26 W/(m K).", "By the fitted force constants, the lowest optical mode at Γ is 24 cm⁻¹, moving the atoms mostly along b, with 30% of its kinetic energy on Tl, 29% on Cu, 28% on O and 13% on P; and the lowest mode of the waves that double the cell, at q = (0, 0, 1/2), is 9 cm⁻¹, moving the atoms mostly along b, with 50% of its kinetic energy on Tl, 21% on O and 20% on Cu. Under 40 cm⁻¹ the fit can be off by tens of cm⁻¹, and can hide a weak instability. A mode can be low because its atoms are heavy, so these shares needn't show which atom is held most loosely.", "In its harmonic spectrum, by frozen waves, a mode at Γ or on the zone's boundary is too soft, beside the calculation's noise, to be sure of its frequency or that it's real.", "The remaining notes are on the crystal's structure and ground state.", "Without a U, the gap in r²SCAN of a compound with moments on an open d shell can be several times too narrow."]}, "run_times": {"this_property": ["Drawing of randomly displaced supercells: 2 s on 4 vCPUs (AMD EPYC).", "r²SCAN single point, 74 runs (spin-polarised): from 24 s (84 atoms, 6 k-points) to 3.5 min (140 atoms, 18 k-points) on 16 vCPUs (AMD EPYC), summing to 60 min.", "PBEsol+U single point, 2 runs (28 atoms, 24 k-points, spin-polarised): 35 to 36 s each on 4 vCPUs (AMD EPYC).", "PBEsol+U search for the lowest filling of the orbitals (28 atoms, 9 k-points, spin-polarised, light settings): 32 s on 4 vCPUs (AMD EPYC).", "PBEsol+U relaxation, 2 runs (28 atoms, spin-polarised): 28 s (96 k-points, 2 steps) and 40 s (24 k-points, 9 steps) on 16 vCPUs (AMD EPYC).", "PBEsol+U single point with band energies, 3 runs (28 atoms, 96 k-points, spin-polarised): from 53 s (bands at 30 k-points) to 66 s (bands at 54 k-points) on 16 vCPUs (AMD EPYC), summing to 3.0 min.", "PBEsol+U DFPT permittivity and Born charges with their ground state (28 atoms, 36 k-points, further k-points of its own for the field's response, spin-polarised): 1.8 min on 16 vCPUs (AMD EPYC).", "phono3py and FourPhonon, phonon Boltzmann transport with three-phonon scattering and randomly sampled four-phonon processes, after a fit of force constants to given forces (28 atoms, 210 three-phonon q-points): 17 min on 16 vCPUs (AMD EPYC).", "Together these used 22 vCPU-hours."]}}